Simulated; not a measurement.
{"conductor": "Pt2Si (space group I4/mmm)", "space_group": "I4/mmm (139)", "shape": "a free-standing wire along [110]", "atoms_in_the_bare_cut's_repeat": "Pt12Si6", "nominal_diameter_nm_at_r²SCAN's_lattice": 0.8, "series": ["The wires of Pt2Si (space group I4/mmm) along [110]", "Conductors' bare wires of about 0.8 nm in diameter"], "about": "The ballistic conductance counts the channels that are open along the current, with the atoms at rest. It's the most that this perfect periodic structure could pass, with ideal contacts, and isn't a resistivity: a real line conducts far less once it's longer than a mean free path, and roughness can scatter its surface's states most.", "method": "Plane-wave PAW DFT in VASP, in r²SCAN, PBEsol, RPBE and PBEsol+SOC, at 450 eV, with the datasets Si and Pt, about 11 Å of vacuum and no dipole correction. The structure is r²SCAN's, and in PBEsol and RPBE it's scaled evenly to that method's own bulk volume, without being relaxed again. PBEsol+SOC adds spin–orbit coupling to PBEsol's converged potential, without further self-consistency. The self-consistent run, which gives the work function, has a Gaussian smearing of 0.06 eV, and k-points that span 60 Å or more. In its fixed potential we took the bands and their slopes at 39 k-points in r²SCAN, on a mesh that is 4 times as fine near the Fermi level. Our own script then continued each level linearly across its cell of that mesh, found the chemical potential at 300 K, and averaged the number of open channels over the electrons' energies. The bulk's values are calculated likewise, along the same direction. The nominal diameter and cross-section are those of a cylinder that holds the conductor's atoms at the bulk's mean volume for an atom. The excess energy is at 0 K, over as much of the bulk crystal as its atoms make. 1 fΩ m² is 10⁻¹⁵ Ω m², and one quantum is 77.5 µS.", "structure_found_by": "Of the round cuts of about this diameter through the crystal, we took the one that breaks the fewest bonds for its girth and keeps near the formula, by a count of bonds and not by DFT. It keeps r²SCAN's bulk lattice along its axis, in the shortest repeat. PBEsol relaxed all its atoms, both as cut and from a shaken start with no symmetry. The shaken one ended no lower, to within 7 meV, so r²SCAN then relaxed the other. Longer repeats and other packings weren't searched, so it needn't be the lowest form, and a real wire might reconstruct or break up. r²SCAN's relaxation has 0.1 eV of smearing, and k-points that span 80 Å or more. With those it also tried a start with parallel moments and one with mixed signs. No moment of 0.1 μB stayed that lowers the cell by 3 meV, so the final runs start with no spin. r²SCAN was also searched again with its final run's settings, from parallel and mixed moments, and the lowest settled state is taken if it's over 3 meV lower, in that method alone and with no further relaxation.", "tests": "Our sums gave free electrons' exact conductance within 1% in one, two and three dimensions, but they can miscount at a node or a small gap, usually upwards, unless the mesh there is very fine. Several metals' bulk conductances are within about 1% of those that a second code, our DFT code, gave by another method, and CoSi's and CuAl2's within 3%. A finer mesh moved most tested bulks' by at most about 1%. In six wires, of Cu, Ru, Mo, NiAl, CoSi and NbAs, a cutoff of 600 eV, 5 Å more vacuum or denser k-points in the self-consistent run moved r²SCAN's conductance by at most 1.3%, its excess energy by 0.2% and its work function by 0.09 eV (2%). Two other settings matter more. ", "lab_check": "The conductance hasn't been checked against measurements. The work functions missed our check, on 24 clean faces of ten elements, in films of 1.5 nm or more, against Derry, Kern and Worth's recommended values (as arXiv:1902.07811 quotes them). On average r²SCAN's were 0.28 eV (5.9%) off, PBEsol's 0.20 eV (4.2%) and RPBE's 0.41 eV (8.7%), mostly too low, where our mark was 5%. Their changes between faces were 38 to 43% off, against a mark of 35%, though about 89% had the right sign.", "doubts": ["Some of these results are doubtful; see the notes after them."], "results": {"r²SCAN": {"ballistic_conductance_along": {"[110]": {"in_quanta_of_2e2_over_h": 1.06, "per_area_of_the_cross_section_per_fOhm_m2": 0.164, "the_bulk's_per_fOhm_m2": 0.539, "over_the_bulk's": 0.305, "quanta_with_the_chemical_potential_shifted_by_eV": {"-0.2": 2.6, "-0.1": 1.21, "+0.1": 1.94, "+0.2": 2.27}, "conductivity_over_the_bulk's_if_all_states_had_one_lifetime": 0.0714}}, "gap_eV": 0.03, "density_of_states_at_the_chemical_potential_per_eV_and_atom_of_the_conductor": 0.299, "the_bulk's_density_of_states": 0.236, "work_function_eV": 4.97, "excess_energy_eV_per_atom": 0.869, "excess_energy_per_nominal_surface_J_m2": 1.79}, "PBEsol": {"lengths_scaled_by": 0.9962, "ballistic_conductance_along": {"[110]": {"in_quanta_of_2e2_over_h": 1.57, "per_area_of_the_cross_section_per_fOhm_m2": 0.246, "the_bulk's_per_fOhm_m2": 0.541, "over_the_bulk's": 0.454, "quanta_with_the_chemical_potential_shifted_by_eV": {"-0.2": 3.02, "-0.1": 1.54, "+0.1": 2.05, "+0.2": 2.48}, "conductivity_over_the_bulk's_if_all_states_had_one_lifetime": 0.12}}, "density_of_states_at_the_chemical_potential_per_eV_and_atom_of_the_conductor": 0.4, "the_bulk's_density_of_states": 0.248, "work_function_eV": 5.02, "excess_energy_eV_per_atom": 0.932, "excess_energy_per_nominal_surface_J_m2": 1.94}, "RPBE": {"lengths_scaled_by": 1.0118, "ballistic_conductance_along": {"[110]": {"in_quanta_of_2e2_over_h": 1.18, "per_area_of_the_cross_section_per_fOhm_m2": 0.179, "the_bulk's_per_fOhm_m2": 0.533, "over_the_bulk's": 0.335, "quanta_with_the_chemical_potential_shifted_by_eV": {"-0.2": 2.35, "-0.1": 1.62, "+0.1": 1.96, "+0.2": 2.36}, "conductivity_over_the_bulk's_if_all_states_had_one_lifetime": 0.0829}}, "density_of_states_at_the_chemical_potential_per_eV_and_atom_of_the_conductor": 0.349, "the_bulk's_density_of_states": 0.258, "work_function_eV": 4.84, "excess_energy_eV_per_atom": 0.678, "excess_energy_per_nominal_surface_J_m2": 1.37}, "PBEsol+SOC": {"lengths_scaled_by": 0.9962, "ballistic_conductance_along": {"[110]": {"in_quanta_of_2e2_over_h": 0.644, "per_area_of_the_cross_section_per_fOhm_m2": 0.101, "the_bulk's_per_fOhm_m2": 0.515, "over_the_bulk's": 0.196, "quanta_with_the_chemical_potential_shifted_by_eV": {"-0.2": 2.63, "-0.1": 1.93, "+0.1": 1.76, "+0.2": 2.47}, "conductivity_over_the_bulk's_if_all_states_had_one_lifetime": 0.0479}}, "gap_eV": 0.05, "density_of_states_at_the_chemical_potential_per_eV_and_atom_of_the_conductor": 0.195, "the_bulk's_density_of_states": 0.263}}, "agreement_on_the_conductance_per_area": {"[110]": {"range_across_methods_as_percent_of_their_mean": 84, "it_is": "below the bulk's in every method"}}, "inside_the_wire": {"about": "In r²SCAN. The shares of the conductance along [110] weigh each state by its projections on the atoms' spheres, which favour d orbitals.", "a_bond_joins_atoms_of_the_ideal_cut_within_A": 2.97, "percent_of_the_bulk's_bonds_lost": 28, "mean_change_in_a_bond's_length_percent": -1.8, "widest_distance_across_between_nuclei_A": 6.8, "percent_of_atoms_that_lost_a_bond": 83, "percent_of_the_conductance_on_those": 87}, "structure_in_r²SCAN": {"repeat_A": [[5.5815, 0.0, 0.0]], "currents'_directions": {"[110]": [1.0, 0.0, 0.0]}, "atoms_A": [["Si", 0.0, 3.873, 7.299], ["Pt", 4.198, 5.286, 8.739], ["Pt", 1.383, 5.286, 8.739], ["Pt", 4.198, 2.519, 8.806], ["Pt", 1.384, 2.519, 8.806], ["Si", 2.791, 3.886, 10.194], ["Pt", 4.198, 5.408, 5.975], ["Pt", 1.384, 5.408, 5.975], ["Si", 2.791, 6.769, 7.368], ["Pt", 1.362, 2.473, 5.867], ["Pt", 4.219, 2.473, 5.867], ["Si", 0.0, 6.708, 10.188], ["Si", 2.791, 1.352, 7.372], ["Si", 2.791, 4.0, 4.776], ["Pt", 4.186, 8.031, 8.796], ["Pt", 1.396, 8.031, 8.796], ["Pt", 4.186, 5.289, 11.484], ["Pt", 1.396, 5.289, 11.484]]}, "notes_on_the_results": {"doubts": ["In r²SCAN and PBEsol+SOC it has a gap, so only thermal carriers conduct, and their number is very unsure, as these functionals usually underestimate gaps. The work function is then counted from within that gap.", "In RPBE the conductance changes by over half within 0.1 eV of the chemical potential, so a small error in the levels would move it much."]}, "run_times": ["r²SCAN relaxation of a bulk crystal, in VASP, 2 runs (3 atoms): 96 to 104 s each on 16 vCPUs (AMD EPYC, Intel Xeon).", "r²SCAN bands of a bulk crystal, in VASP (3 atoms): 668 s on 32 vCPUs (AMD EPYC).", "PBEsol relaxation of a bulk crystal, in VASP, 2 runs (3 atoms): 15 to 35 s each on 16 vCPUs (AMD EPYC).", "PBEsol bands of a bulk crystal, in VASP (3 atoms): 210 s on 32 vCPUs (AMD EPYC).", "RPBE relaxation of a bulk crystal, in VASP, 2 runs (3 atoms): 19 to 112 s each on 16 vCPUs (AMD EPYC, Intel Xeon).", "RPBE bands of a bulk crystal, in VASP (3 atoms): 232 s on 32 vCPUs (Intel Xeon).", "PBEsol bands with spin–orbit coupling of a bulk crystal, in VASP (3 atoms): 2,504 s on 32 vCPUs (AMD EPYC).", "PBEsol relaxation of a wire, in VASP, 2 runs (18 atoms): 186 to 218 s each on 32 vCPUs (AMD EPYC).", "r²SCAN relaxation of a wire, in VASP (18 atoms): 395 s on 32 vCPUs (AMD EPYC).", "r²SCAN single point of a wire, in VASP, 4 runs (18 atoms): 401 to 542 s each on 32 vCPUs (AMD EPYC, Intel Xeon).", "r²SCAN bands of a wire, in VASP (18 atoms): 553 s on 32 vCPUs (AMD EPYC).", "r²SCAN single point of a bulk crystal, in VASP (3 atoms): 176 s on 16 vCPUs (AMD EPYC).", "PBEsol bands of a wire, in VASP (18 atoms): 439 s on 32 vCPUs (AMD EPYC).", "PBEsol single point of a bulk crystal, in VASP (3 atoms): 48 s on 16 vCPUs (AMD EPYC).", "RPBE bands of a wire, in VASP (18 atoms): 418 s on 32 vCPUs (AMD EPYC).", "RPBE single point of a bulk crystal, in VASP (3 atoms): 72 s on 16 vCPUs (Intel Xeon).", "PBEsol bands with spin–orbit coupling of a wire, in VASP (18 atoms): 1,688 s on 32 vCPUs (AMD EPYC)."]}